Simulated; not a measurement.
{"formula": "Sc2Zn3Al3", "space_group": "Pm", "property": "Bader charges", "method": {"name": "r²SCAN, with Bader's analysis of the density", "program": "our DFT code", "known_error": "In our tests on over 100 crystals, our DFT code's and VASP's mean charges of an element differed by 0.01 e in the median, and by about 0.3 e at most, in perchlorates, where our DFT code's match a calculation with all the electrons."}, "notes": ["Sites are numbered by element in the order of the structure's list, and are given only where an element's atoms differ by 0.05 e or more.", "A Bader charge is not an oxidation state: in a salt it's usually smaller, and in an alloy it also counts how the atoms share the space.", "Our own script averages the atoms' charges, and gives any maximum of the density on a bond between two like atoms of a non-metal or metalloid to those atoms.", "Electrons between the atoms, as in an electride, count as an atom's unless the density has a maximum there."], "caution": "The crystal's structure or ground state is in some doubt; see the notes after the results.", "structure": {"cell": {"a": 5.813, "b": 4.51, "c": 5.801, "beta": 119.07}, "sites": [["Sc", "1a", 0, 0, 0], ["Sc", "1b", 0.3269, 0.5, 0.6674], ["Zn", "1a", 0.4977, 0, 0.5003], ["Zn", "1a", 0.9828, 0, 0.4919], ["Zn", "1b", 0.8265, 0.5, 0.1687], ["Al", "1a", 0.5118, 0, 0.0226], ["Al", "1b", 0.3459, 0.5, 0.1778], ["Al", "1b", 0.8164, 0.5, 0.6434]], "relaxed_in": "r²SCAN", "starting_structure": "a calculated one from the Open Quantum Materials Database"}, "values": {"mean_charges_e": {"Sc": 1.37, "Zn": -0.75, "Al": -0.17}, "charges_of_unlike_sites_e": {"Zn1": -0.79, "Zn2": -0.69, "Zn3": -0.77, "Al1": -0.15, "Al2": -0.25, "Al3": -0.09}, "mean_basin_volumes_Å3": {"Sc": 11.6, "Zn": 18.8, "Al": 17.8}}, "ground_state": {"method": "r²SCAN", "program": "our DFT code", "energy_above_hull_meV_per_atom": 55, "magnetic_order": "none"}, "notes_on_the_results": {"notes": ["The remaining notes are on the crystal's structure and ground state.", "Another structure of this formula, one from Alexandria in space group Pmmm, lies 27 meV per atom below the crystal."]}, "run_times": {"this_property": ["Our DFT code, r²SCAN single point with Bader charges (8 atoms, 756 k-points): 20 s on 16 vCPUs (Intel Xeon)."]}}